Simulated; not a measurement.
{"formula": "Sr2Ca(BO3)2", "space_group": "R-3m", "property": "point defect", "of": {"defect": "Sr on Ca's site"}, "method": {"name": "r²SCAN supercell at one k-point, searched from several starting structures in PBEsol, corrected for its size, and set against HSE06's band edges", "program": "VASP 6.6.1, with our DFT code for the band edges and the permittivity, and pydefect 0.10.1 for the correction"}, "notes": ["Charges from +2 to −2 were calculated, in a supercell of 66 atoms whose images lie 10.0 Å apart. There, at one mean-value k-point, away from Γ, VASP relaxed 14 defect structures with PBEsol, and then, with r²SCAN, the best at each charge that the defect held. A relaxation stops, often at its first step in the second functional, once it is predicted to gain under 4 meV more in the first or 8 meV in the second, and that gain is counted. One that runs out of steps may have up to 50 meV left. The size correction (after Kumagai and Oba) uses a static permittivity of 8.8 to 12.8 by axis.", "An electron that might trap itself beside it wasn't sought. Only the nearest neighbours are listed, so longer bonds may be left out.", "The remaining notes are on the crystal's structure and ground state.", "The gap in r²SCAN is typically 20 to 30% too narrow, by our tests."], "caution": "Some of these results are doubtful; see the notes after them.", "structure": {"cell": {"a": 5.293, "c": 17.506}, "sites": [["Sr", "6c", 0, 0, 0.2103], ["Ca", "3a", 0, 0, 0], ["B", "6c", 0, 0, 0.4224], ["O", "18h", 0.1504, 0.8496, 0.5773]], "relaxed_in": "r²SCAN", "starting_structure": "a calculated one from the Open Quantum Materials Database"}, "values": {"stable_charges": null, "transition_levels": null, "formation_energy_with_fermi_level_at_valence_band_top_eV": null, "formation_energy_with_fermi_level_in_mid_gap_eV": null}, "ground_state": {"method": "r²SCAN", "program": "our DFT code", "energy_above_hull_meV_per_atom": 30, "magnetic_order": "none"}, "notes_on_the_results": {"notes": ["The band edges are HSE06's, by our DFT code, 5.2 eV apart. Aligned by the mean electrostatic potential, HSE06's valence-band top lies 0.80 eV below r²SCAN's, and its conduction-band bottom 0.25 eV above r²SCAN's, whose gap is 4.17 eV with the supercell's settings. Unless it is said below, a deep level stays put while those edges move, so its depth changes by that edge's shift.", "The defect's levels aren't settled, since at a charge of +2 the whole cell rearranged. Started from the same rearrangement, the perfect supercell falls by 1.16 eV in PBEsol, so at the search's rough settings the crystal itself isn't stable.", "The study goes on without counting those runs of the defect, so none of the numbers below is settled. That leaves no calculated state at a charge of +2, though one there may be stable. It may lie far lower, so any formation energy below may be far too high, and any charge beyond those that were calculated is a guess. As the Fermi level rises through the gap, the defect's charge goes from +1 to 0. (+1/0) lies 0.42 eV above the valence-band top and 4.80 eV below the conduction-band bottom: its hole traps itself on a pair of O that were 2.40 Å apart. That comes from the closed shell's own orbital, counted from the band edge, which avoids the self-interaction that spreads such a carrier. This level moves with that edge, so HSE06's shift is no part of its depth. This study doesn't try the perfect crystal, which may trap a hole as deeply by itself.", "At a charge of 0, it has 6 O at 2.40 Å, where Ca had 6 O at 2.29 Å. At a charge of +1 the defect has the trapped hole. It is shared by two O, which close from 2.40 to 2.22 Å and hold 42% and 40% of its orbital.", "Formation energy, not settled: 0.63 eV with the Fermi level in mid-gap (0.21 eV at the valence-band top and 0.63 eV at the conduction-band bottom), under the conditions of growth that favour the defect most, with chemical potentials, counted from the elements at 0 K, of −5.16 eV for Sr and −5.34 eV for Ca, in equilibrium with solid Ca₃(BO₃)₂ from the Materials Project and solid Sr₃(BO₃)₂ from the Materials Project. These energies put the crystal 30 meV per atom above its competing phases of other formulas, so it is taken as level with them, which narrows the chemical potentials' range or fixes them.", "At a charge of +1 the defect can capture an electron from the conduction-band bottom, which frees 4.80 eV. Its luminescence isn't settled, since its levels aren't, so these numbers are only for information. The atoms then move, by 3.1 amu^½ Å in mass-weighted distance, and give 1.21 eV to phonons, so the emission peaks at 3.59 eV. Of that relaxation, 0.46 eV is the correction for the cell's size, mostly for the ions' polarisation beyond it. The motion and its forces are only those within the cell. By the forces that set off that motion, the phonons' mean energy is 76 meV, and so the Huang–Rhys factor is 16. That makes the band 0.71 eV wide at half its height in the cold, and 0.75 eV at 300 K. The two states' parabolas cross 2.7 eV up, which is the classical barrier to capture without light. Any error in HSE06's gap passes into these energies.", "At a charge of +2 at least one starting structure didn't settle, or rearranged the whole cell, and is left out.", "The remaining notes are on the crystal's structure and ground state.", "Another structure of this formula, one from OQMD in space group C2/m, lies 27 meV per atom below the crystal."], "on_the_method": {"known_error": "This sort of defect wasn't checked systematically, but donors' levels deeper than 0.1 eV were 0.4 eV from measured ones on average, and anion vacancies' 0.6 eV; formation energies were 0.5 eV off for Schottky and Frenkel pairs, nearly all in halides, and a like calculation of neutral oxygen vacancies was 0.8 eV off."}}, "run_times": {"this_property": ["Our DFT code, r²SCAN single point (11 atoms, 108 k-points): 6 s on 4 vCPUs (AMD EPYC).", "Our DFT code, HSE06 single point with band energies (11 atoms, 50 k-points, bands at 1 k-point): 22 s on 16 vCPUs (AMD EPYC).", "Our DFT code, r²SCAN single point with band energies (11 atoms, 196 k-points, bands at 4 k-points): 11 s on 4 vCPUs (AMD EPYC).", "Our DFT code, r²SCAN DFPT Γ-point phonons, permittivity and Born charges with their ground state (11 atoms, 108 k-points, further k-points of its own for the field's response): 19 s on 16 vCPUs (AMD EPYC).", "pydefect, finite-size charge corrections, 17 runs: 2 to 6 s each on 4 vCPUs, summing to 54 s.", "Its runs, timed or not, include those on the perfect crystal, and any on an element, but not those behind its hull of competing phases."]}}